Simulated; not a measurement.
{"formula": "VO(PO4)", "space_group": "P4/nmm", "property": "one free layer's structure and bands, and the energy to peel it off the crystal", "method": {"name": "r²SCAN+rVV10, with HSE06 for the gap that is marked so", "program": "dft", "known_error": "In our tests its exfoliation energies lay within the wide scatter of measurements for three crystals and 35% under the one measurement for a fourth, the gaps of 11 monolayers were on average a fifth narrower than tunnelling spectra give on a substrate (which itself narrows them), and the ionisation energies of three dichalcogenides were within 0.15 eV of the usual values on a substrate, so that with the narrow gaps their affinities came out 0.4 to 0.6 eV too large, while wide-gap BN's ionisation energy was 1.5 eV too small. Those tests were all without HSE06."}, "notes": ["The layer's values leave out spin–orbit coupling.", "The layer was relaxed with about 14 Å of vacuum between its images, keeping its symmetry, and wasn't tested for distortions or unstable vibrations. Its cell is converged to about 0.3% by its stress, with any steps made between relaxations in fixed cells.", "The space group and the ground state are the bulk crystal's, as are the sizes of the errors in the later notes, though their warnings about the method hold for the layer too.", "The remaining notes are on the crystal's structure and ground state.", "The gap in r²SCAN+rVV10 is typically 20 to 30% too narrow, by our tests."], "caution": "Some of these results are doubtful; see the notes after them.", "structure": {"free_layer": {"layer_group_in_its_standard_setting": "p4/nmm", "cell": {"a": 6.147, "b": 6.147, "gamma": 90.0}, "columns": ["element", "x", "y", "height_Å"], "atoms": [["V", 0.5, 0.5, -0.474], ["V", 0.0, 0.0, 0.474], ["P", 0.0, 0.5, 0.0], ["P", 0.5, 0.0, 0.0], ["O", 0.0, 0.0, -1.076], ["O", 0.2012, 0.5, -0.912], ["O", 0.5, 0.2012, -0.912], ["O", 0.5, 0.7988, -0.912], ["O", 0.7988, 0.5, -0.912], ["O", 0.0, 0.2988, 0.912], ["O", 0.0, 0.7012, 0.912], ["O", 0.2988, 0.0, 0.912], ["O", 0.7012, 0.0, 0.912], ["O", 0.5, 0.5, 1.076]], "relaxed_in": "r²SCAN+rVV10"}, "bulk_crystal": {"origin_choice": 2, "cell": {"a": 6.175, "c": 4.17}, "sites": [["V", "2c", 0.25, 0.25, 0.1231], ["P", "2a", 0.75, 0.25, 0], ["O", "2c", 0.25, 0.25, 0.7468], ["O", "8i", 0.25, 0.5485, 0.2158]], "relaxed_in": "r²SCAN+rVV10", "starting_structure": "a calculated one from the Alexandria database"}}, "values": {"exfoliation_energy_meV_per_Å2": 22.5, "exfoliation_energy_meV_per_atom": 61, "layer_band_gap_eV": 1.98, "layer_gap_is_direct": false, "layer_least_direct_gap_eV": 2.22, "layer_valence_top_at": "Γ", "layer_conduction_bottom_at": "M", "layer_band_gap_hse06_eV": 3.3, "layer_ionisation_energy_eV": 8.05, "layer_electron_affinity_eV": 6.06, "layer_magnetic_order": "none", "layer_thickness_between_outermost_nuclei_Å": 2.15, "layer_strain_when_freed_percent": -0.5, "layer_spacing_in_the_crystal_Å": 4.17, "shortest_contact_between_layers_Å": 2.6}, "ground_state": {"method": "r²SCAN+rVV10", "program": "dft", "energy_above_hull_meV_per_atom": 21, "magnetic_order": "none"}, "notes_on_the_results": {"notes": ["Where the edges lie is less sure than the gap, since other valleys may come close.", "In HSE06, by the DFT code, at the same positions and without spin–orbit coupling, the layer's gap is 3.30 eV, indirect by 0.31 eV. The crystal's gap in HSE06 is 2.98 eV.", "The shortest contact between the crystal's layers is V–O, which may be partly a chemical bond, unlike those in the van der Waals crystals of our tests.", "The remaining notes are on the crystal's structure and ground state.", "The crystal lies 21 meV per atom above another structure of this formula, one from the Materials Project in space group P4/n."]}, "run_times": {"this_property": ["r²SCAN+rVV10 single point, 9 runs (14 atoms): from 9 s to 23 s (both of those: 112 k-points) on 4 vCPUs (Intel Xeon), summing to 2.2 min.", "r²SCAN+rVV10 relaxation in a fixed cell, 3 runs (14 atoms, 16 k-points, cell with vacuum): from 30 s (6 steps) to 34 s (5 steps) on 4 vCPUs (Intel Xeon), summing to 98 s.", "r²SCAN+rVV10 single point with band energies (14 atoms, 16 k-points, bands at 30 k-points, cell with vacuum): 10 s on 16 vCPUs (Intel Xeon).", "r²SCAN+rVV10 single point with band energies (14 atoms, 16 k-points, bands at 14 k-points, cell with vacuum): 20 s on 4 vCPUs (Intel Xeon).", "HSE06 single point with band energies, 2 runs (14 atoms, bands at 2 k-points): 15 s (54 k-points) and 32 s (16 k-points, cell with vacuum) on 16 vCPUs (Intel Xeon).", "Together these used 32 vCPU-minutes."]}}